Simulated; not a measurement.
{"defect": "a dangling bond on O, backed by two Al", "passivant": "H", "place": "2.1 Å into the amorphous Al₂O₃ from interface 2, monolayer MoS₂ over amorphous Al₂O₃", "stack": "amorphous Al₂O₃ on monolayer MoS₂", "series": ["one dangling bond's passivants (at H208, a dangling bond on O, backed by two Al) in a stack of amorphous Al₂O₃ on monolayer MoS₂, by the passivant", "H on the dangling bonds in a stack of amorphous Al₂O₃ on monolayer MoS₂"], "model": "The clean cell has 210 atoms and is 12.7 × 11.0 Å in the plane. It repeats 6 Å of monolayer MoS₂ and 13 Å of amorphous Al₂O₃, with no vacuum. The periodic stack alternates unstrained monolayer MoS₂ with amorphous Al₂O₃, whose outermost O atoms are 11 Å apart, across van der Waals gaps. The oxide's faces have 2.9 hydroxyl groups per nm². The oxide was melted and quenched alone, between flat walls, on the learned potential NEP89, and then annealed on the learned potential PET-MAD, while a restraint kept the film from polarising along the normal. This one was chosen from 8 that r²SCAN+rVV10 relaxed, by their energies, gaps, built-in fields and odd coordinations. r²SCAN+rVV10 aged it by keeping whichever of 168 local disturbances lowered it, and relaxed its atoms and its period. It is one model of many possible local structures. The disorder of so small a cell leaves a built-in field of about 0.4 V/nm in the film, in HSE06, which shifts its levels with depth.", "method": "Plane-wave PAW DFT in our DFT code, with waves that fade out about a cutoff of 510 eV and end at 561, the one k-point (¼, ¼, ¼) and 0.01 eV of Gaussian smearing. The meta-GGA r²SCAN and the screened hybrid HSE06 each relaxed all the atoms, at a fixed lattice. In this stack r²SCAN has rVV10 and HSE06 has D3(BJ), and the others have no dispersion. In the model that corrects for periodic images, the sheet has its bulk crystal's permittivities over one layer's spacing, and a further 0.6 Å of vacuum, with smoothed edges, parts it from the insulator on each side. That width was fitted to the far atoms' potentials in 58 charged states of such stacks with glasses, and in five with h-BN. The learned potential PET-MAD, which knows no charge, relaxed 11 starts of the bare defect and 14 with the passivant, and proposed their forms. Rough neutral single points, and then the relaxed states' orbitals, suggested which charges could be stable with the Fermi level between about -1.0 and 3.7 eV on HSE06's scale below. No charge past ±4 was tried, nor past ±2 in a cell that differs from the clean one only by an O atom or an added H. r²SCAN relaxed the likeliest forms, and any that were built by rule, with the charge +4, +2, +1, 0 or −1 when bare and 0 with the passivant. In each charge that the passivated one held, it also relaxed any new form among the lowest two that another learned potential found from those forms and 32 or more distortions. HSE06 relaxed the lowest of them, and further starts. Each charge's lowest state was then solved again with a free spin and a search for lower electronic states. A charge counts only if it stays at the defect, and its periodic images are removed by this study's own solution of Komsa and Pasquarello's model for layered dielectrics. The single points are only of the charges that HSE06 holds. So small a cell can't show a shallow level. A layer's band edges are calculated apart, in the same functional on a k-mesh, and lined up by the potential at its inner atoms. They are the bulk material's, and lack a thin layer's confinement, though a monolayer's are those of the lone sheet. A crystal's have r²SCAN's shift from spin–orbit coupling, which nothing else has, and a glass's lie in the tails of its bands. No energy has vibrations or temperature.", "known_errors": "Against 10 measured activation energies of H₂'s reaction with dangling bonds and of the H's loss, with zero-point terms, HSE06 was 0.35 eV off on average (16% of their size). That missed our marks, but beat predicting no change between like cases. The others' mean misses were: HISS 0.36 eV (17%), r²SCAN 0.39 eV (18%). At the Si and Ge of a channel, its barriers counted from H₂ in the gas were on average 0.33 eV too low (21%), and its energies to free an H atom 0.48 eV too high (18%). Some of the measured barriers count from H₂ dissolved in the oxide, which could move that first error by 0.1 eV (6%) either way. Those are all in Si, SiGe, SiC or SiO₂, and no other material's, passivant's or step's energy was checked. r²SCAN's anharmonic X–H stretches were on average 2.6% from 12 measured ones, some of them on free surfaces. That failed our check, as it did no better between like cases than predicting no change. Against 10 measured levels of dangling bonds at Si and SiC under SiO₂, HSE06 was 0.58 eV off on average (28% of the gap). That failed our check, as it did no better between like cases than predicting no change. On Si its +1/0 levels were on average 0.31 eV too low (28%), and its 0/−1 levels 0.13 eV too high (12%). On SiC those of a C adatom over a second-layer C, which may not be the measured centre, were 2.01 eV too high (62%). Against 46 measured levels of main-group defects in bulk crystals, placed in the middle of such stacks' channels, HSE06 gave a value for 43, and was 0.13 eV off on average (7% of the gap). That missed our marks, but beat predicting no change between like cases. Against 24 measured levels of transition metals placed likewise, HSE06 was 0.18 eV off on average (13% of the gap). That passed our check. Against 9 measured levels in insulators, which are less surely assigned, HSE06 gave a value for 7, and was 0.54 eV off on average (8% of the insulator's calculated gap), mostly too low. That missed our marks, but beat predicting no change between like cases. Against 36 measured valence offsets at insulators, HSE06 was 0.73 eV off on average (36% of their size), mostly too low. That missed our marks, but beat predicting no change between like cases. HSE06's isotropic hyperfine couplings were a median of 22% from 9 measured ones. That missed our marks, but beat predicting no change between like cases. This stack's HSE06 barrier for holes from MoS₂ into amorphous Al₂O₃, as a mean over its interfaces, is 2.48 eV (75%) under one laboratory's measurement, which was probably on sapphire. A 4×4 k-mesh moved r²SCAN's formation energies of seven defects by up to 0.03 eV (about 1%) in a stack on Si that is 12 Å wide, and a Si vacancy's by 0.18 eV (about 5%) in one of 11 Å. The search for forms had one round unless the method says two, and it can miss a lower one, above all in a glass. After one round, a harder search put some charge over 0.1 eV lower in r²SCAN in 18 of 70 random defects, by 0.55 eV on average (19% of those formation energies) and up to 1.3. After two, a third round did so in 8 of 50 others, by 0.47 eV on average (23% of those formation energies) and up to 1.0. A state with fewer than two unpaired electrons had our DFT code's light search for lower electronic states, and its standard one lowered none of 180 such states. In 139 defects, VASP's r²SCAN levels on the same structures differed by 0.02 eV on average (0.8% of the first layer's HSE06 gap). In 73 cases drawn at random, a wider search from another seed found a passivated form over 0.1 eV lower in r²SCAN for 21, by up to 3.44 eV (74% of its binding energy). In 69 cases, VASP's r²SCAN binding energy on the same structures differed by 0.03 eV on average (0.5%).", "notes": ["The passivated site is the clean stack's own, which was built round this H.", "In each charge the search preferred forms in which the passivant stays as a cap on that atom. One with other bonds can be lower.", "The lone interstitial: In HSE06's charge +1 it brings the new bonds Al65–O159 and O173–H211.", "Bare: The defect may have further levels in its own layer's wider gap, since a charge whose orbital lies in the bands of monolayer MoS₂ can't be kept on it here.", "With the passivant: No other charge was run, as no form had an orbital at the defect that could take one in that range. This cell can't show a shallow level.", "With the passivant: The defect may have further levels in its own layer's wider gap, since a charge whose orbital lies in the bands of monolayer MoS₂ can't be kept on it here."], "conventions": "Edges, levels and orbitals count from each functional's own valence edge of monolayer MoS₂, where that layer comes nearest to the bare defect, though a lone interstitial inside that layer counts from the edge at its own place. A built-in field makes that edge vary with depth, which moves any energy that changes the charge. A binding energy is what it takes to remove the passivant, and a reaction energy is negative where passivation gives energy off. An energy at an edge or at mid-gap has the Fermi level there in monolayer MoS₂, and each defect in its lowest held charge. Atoms keep their numbers in the clean stack, added ones follow those, and z runs across the layers. Each near atom is at its periodic image nearest the defect, so a bond may cross the cell's edge. An IAO charge is an atom's charge in our DFT code's intrinsic atomic orbitals.", "band_edges_eV": {"HSE06": {"monolayer MoS₂": {"valence": 0.0, "conduction": 2.12}, "amorphous Al₂O₃": {"valence": -1.03, "conduction": 4.4}}, "HISS": {"monolayer MoS₂": {"valence": 0.0, "conduction": 2.14}, "amorphous Al₂O₃": {"valence": -1.56, "conduction": 4.94}}, "TASK": {"monolayer MoS₂": {"valence": 0.0, "conduction": 1.76}, "amorphous Al₂O₃": {"valence": -0.5, "conduction": 5.62}}, "r²SCAN": {"monolayer MoS₂": {"valence": 0.0, "conduction": 1.73}, "amorphous Al₂O₃": {"valence": -0.55, "conduction": 3.75}}}, "binding_energy_eV": {"against a free H atom": {"with both in charge 0": {"HSE06": 5.52, "HISS": 5.45}, "at the valence edge": {"HSE06": 5.52, "HISS": 5.45, "r²SCAN": 5.31}, "at mid-gap": {"HSE06": 4.68, "HISS": 4.8, "r²SCAN": 4.44}, "at the conduction edge": {"HSE06": 3.62, "HISS": 3.73, "r²SCAN": 3.58}}, "against interstitial H, as found at one place 6.5 Å into the amorphous Al₂O₃": {"at the valence edge, where HSE06 gives that the charge +1": {"HSE06": 1.28, "r²SCAN": 1.45}, "at mid-gap, where HSE06 gives that the charge +1": {"HSE06": 1.5, "r²SCAN": 1.45}, "at the conduction edge, where HSE06 gives that the charge +1": {"HSE06": 1.5, "r²SCAN": 1.45}}}, "reaction_energy_at_mid-gap_eV": {"exchanging atoms with H₂ molecules": {"HSE06": -2.42, "HISS": -2.54, "r²SCAN": -2.11}}, "effect on the gap of monolayer MoS₂": {"bare, it has a deep level in the gap; with the passivant, it is neutral across the gap": ["HSE06", "HISS"], "bare, it has the charge −1 across the gap, as a fixed charge or an ionised acceptor; with the passivant, it is neutral across the gap": ["r²SCAN"]}, "lowest_held_charges_as_the_Fermi_level_rises_through_that_gap": {"bare": {"HSE06": ["0", "−1"], "HISS": ["0", "−1"], "TASK": ["−1"], "r²SCAN": ["−1"]}, "passivated": {"HSE06": ["0"], "HISS": ["0"], "r²SCAN": ["0"]}}, "charge_transition_levels_eV": {"bare": {"0/−1": {"HSE06": 0.22, "HISS": 0.42, "TASK": -0.31}}, "passivated": "No deep level was found."}, "agreement_of_the_functionals": {"spread_of_the_binding_energy_at_mid-gap": "0.36 eV, or 8% of HSE06's binding energy", "all_give_the_reaction_with_the_elements_one_sign": true, "all_give_one_effect_on_the_gap": false}, "bare_at_mid-gap_in_HSE06": [{"charge": "−1", "net_spin_moment_mu_B": 0, "atoms": [{"atom": "O164", "bonds_angstrom": {"Al92": 1.72, "Al68": 1.81}, "bond_angles_degrees": [91.6], "iao_charge": -0.97, "iao_charge_in_the_clean_stack": -0.81}], "largest_move_of_a_host_atom_angstrom": {"within 5 Å": 1.57, "beyond": 0.16}, "localised_orbitals": [{"eV": -0.36, "spin": "both", "filling": 1.0, "share_on_the_near_atoms": 0.86, "largest_shares": {"O164": 0.61, "O179": 0.13}}], "included_correction_for_periodic_images_eV": 0.11}], "passivated_in_HSE06": [{"charge": "0", "net_spin_moment_mu_B": 0, "atoms": [{"atom": "O164", "bonds_angstrom": {"H208": 0.972, "Al92": 1.763, "Al68": 1.961}, "bond_angles_degrees": [91.8, 125.4, 134.2], "iao_charge": -0.81, "iao_charge_in_the_clean_stack": -0.81}, {"atom": "H208", "bonds_angstrom": {"O164": 0.972}, "iao_charge": 0.4, "iao_charge_in_the_clean_stack": 0.4}], "distances_across_the_defect_angstrom": {"O164–H208": 0.97}, "largest_move_of_a_host_atom_angstrom": {"within 5 Å": 0.01, "beyond": 0.01}, "included_correction_for_periodic_images_eV": 0.0, "near_atoms_angstrom": {"H208": [0.39, -0.06, 0.29], "O164": [-0.39, 0.06, -0.29], "Al92": [-1.1, 1.46, -1.09], "O132": [2.07, -0.07, 0.93], "Al68": [-0.92, -1.13, -1.75], "O157": [-0.06, -2.58, -1.0], "H207": [2.33, -0.87, 1.38], "O179": [-1.18, 0.5, -2.55], "O180": [2.24, 1.37, -1.5], "O133": [0.76, -1.17, -2.85], "Al69": [3.1, 0.86, -0.08], "O161": [-2.79, 1.51, -0.63], "O142": [-0.15, 2.89, -1.54], "O189": [-2.71, -1.3, -1.35], "Al62": [1.99, 0.03, -2.65], "Al89": [1.58, -2.54, -1.78], "O156": [2.88, -1.29, -1.56], "S16": [0.5, -0.95, 3.43], "Al55": [-3.88, 0.09, -1.13]}}], "hydrogen's_vibrations_in_r²SCAN": {"charge": "0", "stretches_with_only_that_bond's_atoms_moving_per_cm": [{"bond": "O164–H208", "length_angstrom": 0.975, "with_H": {"harmonic": 3498, "anharmonic_fundamental": 3227}, "with_D": {"harmonic": 2547, "anharmonic_fundamental": 2404}}], "harmonic_modes_of_its_H_with_all_other_atoms_held_per_cm": [643, 988, 3391], "their_zero_point_energy_eV": {"H": 0.311, "D": 0.22}}, "run_times": ["r²SCAN relaxation in our DFT code, 37 runs (209 to 211 atoms): 71 to 1,957 s each on 16 vCPUs (AMD EPYC, AMD EPYC 9755, Intel Xeon, Intel Xeon 6975P-C).", "search of the defect's forms with the learned potential PET-MAD, 4 runs (209 to 211 atoms): 193 to 412 s each on 16 vCPUs (AMD EPYC, Intel Xeon).", "r²SCAN single point with a search for lower states in our DFT code, 5 runs (209 to 211 atoms): 210 to 648 s each on 16 vCPUs (AMD EPYC, Intel Xeon).", "r²SCAN rough single points on the proposed forms in our DFT code, 11 runs (209 to 211 atoms): 28 to 211 s each on 16 vCPUs (AMD EPYC, AMD EPYC 9755, Intel Xeon, Intel Xeon 6975P-C).", "HSE06 relaxation in our DFT code, 9 runs (209 to 211 atoms): 351 to 3,273 s each on 16 vCPUs (AMD EPYC, Intel Xeon).", "HSE06 single point with a search for lower states in our DFT code (210 atoms): 40 s on one H200.", "HSE06 single point with a search for lower states in our DFT code, 5 runs (209 to 211 atoms): 1,162 to 1,973 s each on 16 vCPUs (AMD EPYC, Intel Xeon).", "HISS single point with a search for lower states in our DFT code, 3 runs (209 to 210 atoms): 1,481 to 2,608 s each on 16 vCPUs (Intel Xeon).", "HISS single point with a search for lower states in our DFT code (210 atoms): 93 s on one H200.", "TASK single point with a search for lower states in our DFT code, 3 runs (209 to 210 atoms): 315 to 821 s each on 16 vCPUs (AMD EPYC, Intel Xeon).", "relaxations with a learned potential, and not DFT, 5 runs (210 to 211 atoms): 7 to 14 s each on one shared H100.", "r²SCAN displacements of hydrogen in our DFT code (210 atoms): 292 s on 16 vCPUs (AMD EPYC)."]}